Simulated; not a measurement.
{"formula": "Bi8Te9", "space_group": "R-3m", "property": "vacancy", "of": {"defect": "Bi vacancy", "charge": 0}, "method": {"name": "r²SCAN+rVV10 supercell, relaxed in a fixed cell", "program": "dft", "known_error": "In 25 pure metals the vacancy's energy was 0.3 eV from the measured one on average and up to 1.1 eV off; no alloy or metallic compound was checked, and of magnetic compounds only two oxides, whose O vacancies were 0.3 and 0.9 eV too high."}, "notes": ["An element's sites are numbered in the order in which the structure lists them.", "The values leave out spin–orbit coupling."], "caution": "The crystal's structure or ground state is in some doubt; see the notes after the results.", "structure": {"cell": {"a": 4.415, "c": 105.605}, "sites": [["Bi", "6c", 0, 0, 0.1176], ["Bi", "6c", 0, 0, 0.1745], ["Bi", "6c", 0, 0, 0.3526], ["Bi", "6c", 0, 0, 0.4126], ["Te", "3a", 0, 0, 0], ["Te", "6c", 0, 0, 0.0632], ["Te", "6c", 0, 0, 0.2348], ["Te", "6c", 0, 0, 0.298], ["Te", "6c", 0, 0, 0.4672]], "relaxed_in": "r²SCAN+rVV10", "starting_structure": "a calculated one from the Materials Project"}, "values": {"formation_energy_with_its_atom_put_in_its_element_eV": null, "element_as": null, "change_of_net_moment_muB": null}, "ground_state": {"method": "r²SCAN+rVV10", "program": "dft", "energy_above_hull_meV_per_atom": 1, "magnetic_order": "none"}, "notes_on_the_results": {"notes": ["Its energy isn't settled. The electrons or holes that it frees crowd the bands of so small a supercell, which can make its energy far too high. In a supercell of 136 atoms that repeats every 11.7 Å, the calculation gave 1.11 eV for the vacancy on Bi1, against rhombohedral Bi (space group R-3m). A lone vacancy's energy in this crystal may be very different, so nothing here counts as a value. A learned potential (PET-OMat) gave DFT its first guess.", "The remaining notes are on the crystal's structure and ground state.", "The ground state's bands, in r²SCAN+rVV10, touch or overlap only slightly, and that functional can close a real gap.", "Spin–orbit coupling takes the ground state's density of states at the Fermi level from 0.01 to 0.07 per eV per atom."]}, "run_times": {"this_property": ["The learned potential PET-OMat, relaxations of a supercell with a vacancy (135 atoms, 4 defect positions): 1.7 min on 16 vCPUs (AMD EPYC).", "r²SCAN+rVV10 relaxation in a fixed cell, 6 runs (4 k-points): from 53 min (135 atoms, 5 steps) to 2.7 h (136 atoms, 4 steps) on 16 vCPUs, summing to 9.2 h.", "r²SCAN+rVV10 single point, 11 runs (135 atoms): from 7.6 min (4 k-points, spin-polarised) to 26 min (15 k-points) on 32 vCPUs, summing to 3.0 h.", "r²SCAN+rVV10 single point, 5 runs: from 50 s (17 atoms, 120 k-points) to 21 min (135 atoms, 4 k-points) on 16 vCPUs (Intel Xeon), summing to 76 min.", "r²SCAN+rVV10 single point (17 atoms, 32 k-points): 50 s on 4 vCPUs (Intel Xeon).", "Together these used 264 vCPU-hours.", "Its runs, timed or not, include those on the perfect crystal, but not any shared ones behind its element's energy."]}}